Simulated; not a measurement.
{"formula": "K2CoWO2(PO4)2", "space_group": "P4_12_12", "property": "orbital make-up of the electronic states", "method": {"name": "r²SCAN+U (U = 2.3 eV on Co and 3 eV on W), with Löwdin's projections of the states", "program": "our DFT code", "known_error": "In our tests on eleven compounds of Cr to Ni, VASP's U, which acts on other orbitals than our DFT code's, gave the d states 1 to 9 points more of the valence edge, in one made the lowest empty state another band's, and moved the d states' centre up by up to 0.4 eV and the anion's p down by up to 0.6 in the five where those were compared, while another choice of orbitals often changes a share by 10 to 60% of itself."}, "notes": ["Our DFT code projects the states on free atoms' orbitals, made orthogonal by Löwdin's method, and our own script averages over energy, so counts and shares are approximate.", "A shell's centre is the mean energy of the middle 80% of its filled states, over all its element's atoms, and its marks are the means around their 10% and 90% points. Its count includes its share of the bonds, so a formally empty shell has one too.", "What a shell has below the lowest energy that is counted, as in the 2s bands of N, O and F, is left out, so its count can be short.", "Energies are from the valence-band top, and states are counted down to −12 eV, or −17 for K 3p. A shell may have gaps between its marks, so its centre is a mean and needn't be a level. Weight in a distant band can pull a mark far out, and the centre too.", "The U lowers the filled states of the shell that it acts on and raises the empty ones, so these figures depend on its size.", "The shares of the highest filled and the lowest empty state are means over any states that are degenerate with them. Those within 0.3 eV can differ, since a flatter band nearby can outweigh that state.", "The rest of the states lies in shells that aren't named, such as most elements' outer s, or in no orbital, as between the atoms. Most metals' empty p shells aren't projected on, so their neighbours' counts and shares take in part of that weight.", "These states are calculated without spin–orbit coupling, which would split W 5d.", "The remaining notes are on the crystal's structure and ground state.", "In our tests on oxides, the gap in r²SCAN with a U missed measured ones by 0.5 eV on average, and was about as often too wide as too narrow.", "With spin–orbit coupling a gap in r²SCAN+U is usually too narrow, so it needn't be nearer the real one than the gap without.", "r²SCAN+U can choose the wrong magnetic order, or give one to a crystal that really has none."], "caution": "The crystal's structure or ground state is in some doubt; see the notes after the results.", "structure": {"cell": {"a": 9.219, "c": 10.757}, "sites": [["K", "8b", -0.0019, 0.2862, 0.2095], ["Co", "4a", 0.8635, 0.8635, 0], ["W", "4a", 0.3884, 0.3884, 0], ["P", "8b", 0.1708, 0.6763, 0.0038], ["O", "8b", 0.0021, 0.0446, 0.6312], ["O", "8b", 0.0085, 0.682, 0.9838], ["O", "8b", 0.0143, 0.2817, 0.7772], ["O", "8b", 0.2199, 0.7583, 0.1224], ["O", "8b", 0.2386, 0.2452, 0.6437]], "relaxed_in": "r²SCAN+U (U = 2.3 eV on Co and 3 eV on W)", "starting_structure": "a calculated one from the Materials Project"}, "values": {"filled_shells": {"K 3p": {"electrons_per_atom": 6.0, "centre_eV": -12.01, "lower_mark_eV": -12.1, "upper_mark_eV": -11.9}, "Co 3d": {"electrons_per_atom": 7.2, "centre_eV": -2.13, "lower_mark_eV": -5.1, "upper_mark_eV": -0.1}, "W 5d": {"electrons_per_atom": 3.0, "centre_eV": -5.1, "lower_mark_eV": -7.8, "upper_mark_eV": -2.6}, "P 3p": {"electrons_per_atom": 1.0, "centre_eV": -5.65, "lower_mark_eV": -7.3, "upper_mark_eV": -2.9}, "O 2p": {"electrons_per_atom": 5.0, "centre_eV": -3.42, "lower_mark_eV": -6.8, "upper_mark_eV": -1.2}}, "shares_within_0.3_eV_of_the_valence_band_top_percent": {"Co 3d": 77, "O 2p": 21, "W 5d": 1, "the rest": 1}, "shares_within_0.3_eV_of_the_conduction_band_bottom_percent": {"W 5d": 61, "O 2p": 26, "Co 3d": 5, "P 3p": 1, "the rest": 7}, "shares_of_the_highest_filled_state_percent": {"Co 3d": 74, "O 2p": 24, "W 5d": 1, "the rest": 1}, "shares_of_the_lowest_empty_state_percent": {"W 5d": 64, "O 2p": 24, "Co 3d": 4, "P 3p": 1, "the rest": 8}}, "ground_state": {"method": "r²SCAN+U", "program": "our DFT code", "energy_above_hull_meV_per_atom": 0, "magnetic_order": "antiferromagnetic", "kind_of_order_is_decided_in_this_method": false}, "notes_on_the_results": {"notes": ["The highest energy at which K 3p holds most of the states is −11.89 eV, and the next band begins 2.40 eV above that.", "The remaining notes are on the crystal's structure and ground state.", "The magnetic order is undecided, since the lowest states are too close to rank with confidence.", "The electrons with a U may settle in several states, and this is the lowest that a search found in this cell.", "The ground state's band edges weren't searched for again with spin–orbit coupling, so its gap with that may be too wide."]}, "run_times": {"this_property": ["Our DFT code, r²SCAN+U single point with density of states (64 atoms, 3×3×3 k-mesh, 6×6×6 k-mesh for the density of states, spin-polarised): 23 min on 16 vCPUs (AMD EPYC)."]}}